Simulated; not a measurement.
{"formula": "PrVO4", "space_group": "I4_1/amd", "property": "dielectric response", "method": {"name": "r²SCAN perturbation theory, at 0 K", "program": "our DFT code", "known_error": "In our tests against measurements, in r²SCAN, electronic permittivities under 5, in transition metals' compounds, were typically 10% off (4 crystals), and static ones under 20 were 4% off (85, mostly measured at room temperature); in oxides with 4f in the core, three electronic ones were within 7% and four static ones under 30 were 1 to 22% off."}, "notes": ["The indices and the reflectance, at normal incidence, hold well below the gap and above the vibrations, and the polarisability is by Clausius and Mossotti's relation. A single permittivity is a mean over directions, and the single index and the reflectance follow from the mean electronic permittivity. The principal indices are listed lowest first, and the birefringence is their spread.", "Tensors have x along a and y in the plane of a and b, and a Born tensor is that of the atom at its site's listed position, with a row for each direction of the field.", "The listed frequencies are harmonic, at Γ and transverse, with each degenerate set given once. Stability away from Γ wasn't calculated.", "The remaining notes are on the crystal's structure and ground state.", "Pr is calculated as trivalent, with its 4f electrons held in the core, so their moment and levels are left out. Its PAW file is pslibrary's, regenerated with an added f projector that was set by agreement with VASP.", "Pr's filled 4f level can really lie above the anions' bands, and narrow the gap greatly.", "The gap in r²SCAN is usually too narrow, unless a real 4f level lies inside it."], "caution": "The crystal's structure or ground state is in some doubt; see the notes after the results.", "values": {"static_permittivity": 10.5, "electronic_permittivity": 3.89, "ionic_permittivity": 6.6, "refractive_index": 1.97, "principal_refractive_indices": [1.901, 1.901, 2.105], "birefringence": 0.204, "reflectance_below_the_gap": 0.107, "electronic_polarisability_Å3_per_formula_unit": 10.4, "static_permittivity_tensor": [[9.18, 0, 0], [0, 9.18, 0], [0, 0, 13.1]], "electronic_permittivity_tensor": [[3.61, 0, 0], [0, 3.61, 0], [0, 0, 4.43]], "born_charges_e": [{"site": "Pr", "mean": 4.49, "tensor": [[4.19, 0, 0], [0, 4.19, 0], [0, 0, 5.09]]}, {"site": "V", "mean": 3.8, "tensor": [[3.3, 0, 0], [0, 3.3, 0], [0, 0, 4.78]]}, {"site": "O", "mean": -2.07, "tensor": [[-0.76, 0, 0], [0, -2.99, -1.16], [0, -1.2, -2.47]]}], "infrared_active_frequencies_cm-1": [167, 230, 269, 307, 449, 785, 809], "permittivity_that_each_adds": [2.41, 2.34, 0.44, 0.01, 0.05, 0.85, 0.5], "other_optical_frequencies_cm-1": [84, 115, 129, 157, 159, 243, 243, 268, 335, 378, 388, 453, 476, 814, 821, 883, 894], "highest_polar_longitudinal_frequency_cm-1": 951}, "measured": ["Measured: highest zone-centre phonon 869 cm⁻¹ (Raman)."], "structure": {"origin_choice": 2, "cell": {"a": 7.415, "c": 6.479}, "sites": [["Pr", "4a", 0, 0.75, 0.125], ["V", "4b", 0, 0.25, 0.375], ["O", "16h", 0, 0.0717, 0.2075]], "relaxed_in": "r²SCAN", "starting_structure": "a calculated one from the Materials Project"}, "ground_state": {"method": "r²SCAN", "program": "our DFT code", "energy_above_hull_meV_per_atom": 0, "magnetic_order_without_4f_moments": "none"}, "notes_on_the_results": {"notes": ["Of the 6.60 that the ions add to the mean permittivity, 2.41 comes from the vibration at 167 cm⁻¹ (kinetic energy 39% O, 36% Pr and 25% V), 2.34 from that at 230 cm⁻¹ (45% O, 43% Pr and 12% V) and 0.85 from that at 785 cm⁻¹ (67% O and 33% V). The polar vibrations' mean frequency, weighted by what each adds and taken over inverse squares, is 218 cm⁻¹.", "The lowest optical vibration's kinetic energy is 100% O, and the highest one's 100% O.", "The structure's symmetry forbids piezoelectricity.", "The remaining notes are on the crystal's structure and ground state.", "Learned potentials relaxed some other structures of this formula and put them higher, and DFT didn't calculate them, so one may still be lower."]}, "run_times": {"this_property": ["Our DFT code, r²SCAN DFPT Γ-point phonons, permittivity and Born charges with their ground state (12 atoms, 45 k-points): 9.5 min on 4 vCPUs (Intel Xeon Platinum 8259CL)."]}}